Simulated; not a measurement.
{"formula": "PtSeS", "space_group": "R-3m", "property": "orbital make-up of the electronic states", "method": {"name": "r²SCAN+rVV10, with Löwdin's projections of the states", "program": "our DFT code", "known_error": "In our tests on 61 crystals, our DFT code and VASP agreed within 0.05 eV on a centre and 1 point on a share nine times in ten, but another choice of orbitals often changes a share by 10 to 60% of itself, and typically moves a centre by 0.1 eV, or by 0.3 for an early metal's d and 0.7 for a metal's p."}, "notes": ["Our DFT code projects the states on free atoms' orbitals, made orthogonal by Löwdin's method, and our own script averages over energy, so counts and shares are approximate.", "A shell's centre is the mean energy of the middle 80% of its filled states, over all its element's atoms, and its marks are the means around their 10% and 90% points. Its count includes its share of the bonds, so a formally empty shell has one too.", "Energies are from the valence-band top, and states are counted down to −12 eV, or −17 for Se 4p and S 3p. A shell may have gaps between its marks, so its centre is a mean and needn't be a level. Weight in a distant band can pull a mark far out, and the centre too.", "The shares of the highest filled and the lowest empty state are means over any states that are degenerate with them. Those within 0.3 eV can differ, since a flatter band nearby can outweigh that state.", "The rest of the states lies in shells that aren't named, such as most elements' outer s, or in no orbital, as between the atoms. Most metals' empty p shells aren't projected on, so their neighbours' counts and shares take in part of that weight.", "These states are calculated without spin–orbit coupling, which would split Pt 5d and Se 4p."], "caution": "The crystal's structure or ground state is in some doubt; see the notes after the results.", "structure": {"cell": {"a": 3.619, "c": 33.196}, "sites": [["Pt", "6c", 0, 0, 0.0851], ["Se", "6c", 0, 0, 0.3782], ["S", "6c", 0, 0, 0.2115]], "relaxed_in": "r²SCAN+rVV10", "starting_structure": "a calculated one from the Open Quantum Materials Database"}, "values": {"filled_shells": {"Pt 5d": {"electrons_per_atom": 8.3, "centre_eV": -4.14, "lower_mark_eV": -6.1, "upper_mark_eV": -1.8}, "Se 4p": {"electrons_per_atom": 4.3, "centre_eV": -3.61, "lower_mark_eV": -6.4, "upper_mark_eV": -0.9}, "S 3p": {"electrons_per_atom": 4.4, "centre_eV": -3.41, "lower_mark_eV": -6.3, "upper_mark_eV": -0.8}}, "shares_within_0.3_eV_of_the_valence_band_top_percent": {"S 3p": 51, "Se 4p": 36, "Pt 5d": 11, "the rest": 2}, "shares_within_0.3_eV_of_the_conduction_band_bottom_percent": {"Pt 5d": 36, "S 3p": 29, "Se 4p": 25, "the rest": 9}, "shares_of_the_highest_filled_state_percent": {"S 3p": 57, "Se 4p": 38, "Pt 5d": 5, "the rest": 1}, "shares_of_the_lowest_empty_state_percent": {"Pt 5d": 42, "S 3p": 25, "Se 4p": 22, "the rest": 12}}, "ground_state": {"method": "r²SCAN+rVV10", "program": "our DFT code", "energy_above_hull_meV_per_atom": 26, "magnetic_order": "none"}, "notes_on_the_results": {"notes": ["The remaining notes are on the crystal's structure and ground state.", "Another structure of this formula, one from the Materials Project in space group P3m1, lies 15 meV per atom below the crystal.", "At its size, the gap in r²SCAN+rVV10 is typically 20 to 40% too narrow, by our tests, and can be under half the real one."]}, "run_times": {"this_property": ["Our DFT code, r²SCAN+rVV10 single point with density of states (6 atoms, 9×9×9 k-mesh, 18×18×18 k-mesh for the density of states): 21 s on 16 vCPUs (AMD EPYC)."]}}